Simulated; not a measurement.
{"formula": "Ni2Fe3Sn(PO4)6", "space_group": "R3", "property": "Bader charges", "method": {"name": "r²SCAN+U (U = 2.4 eV on Ni and 2.5 eV on Fe), with Bader's analysis of the density", "program": "our DFT code", "known_error": "In our tests on over 100 crystals, our DFT code's and VASP's mean charges of an element differed by 0.01 e in the median, and by about 0.3 e at most, in perchlorates, where our DFT code's match a calculation with all the electrons."}, "notes": ["A Bader charge is not an oxidation state: in a salt it's usually smaller, and in an alloy it also counts how the atoms share the space.", "Our own script averages the atoms' charges, and gives any maximum of the density on a bond between two like atoms of a non-metal or metalloid to those atoms.", "Electrons between the atoms, as in an electride, count as an atom's unless the density has a maximum there.", "The values leave out spin–orbit coupling.", "The remaining notes are on the crystal's structure and ground state.", "r²SCAN+U can choose the wrong magnetic order, or give one to a crystal that really has none."], "caution": "The crystal's structure or ground state is in some doubt; see the notes after the results.", "structure": {"cell": {"a": 8.578, "c": 20.529}, "sites": [["Ni", "3a", 0, 0, 0], ["Ni", "3a", 0, 0, 0.4958], ["Fe", "3a", 0, 0, 0.1415], ["Fe", "3a", 0, 0, 0.3516], ["Fe", "3a", 0, 0, 0.6403], ["Sn", "3a", 0, 0, 0.8541], ["P", "9b", 0.0044, 0.2975, 0.2465], ["P", "9b", 0.0345, 0.6674, 0.4123], ["O", "9b", 0.0057, 0.7993, 0.8083], ["O", "9b", 0.0111, 0.8333, 0.4211], ["O", "9b", 0.0152, 0.2042, 0.3073], ["O", "9b", 0.0171, 0.1836, 0.9231], ["O", "9b", 0.1384, 0.4657, 0.8516], ["O", "9b", 0.1422, 0.675, 0.3527], ["O", "9b", 0.168, 0.6813, 0.7377], ["O", "9b", 0.1676, 0.4883, 0.2372]], "relaxed_in": "r²SCAN+U (U = 2.4 eV on Ni and 2.5 eV on Fe)", "starting_structure": "a calculated one from the Materials Project"}, "values": {"mean_charges_e": {"Ni": 1.47, "Fe": 2.07, "Sn": 2.75, "P": 3.91, "O": -1.47}, "mean_basin_volumes_Å3": {"Ni": 10.4, "Fe": 7.4, "Sn": 9.5, "P": 2.8, "O": 15.1}}, "ground_state": {"method": "r²SCAN+U", "program": "our DFT code", "energy_above_hull_meV_per_atom": 46, "magnetic_order": "ferromagnetic", "kind_of_order_is_decided_in_this_method": false}, "notes_on_the_results": {"notes": ["The remaining notes are on the crystal's structure and ground state.", "The magnetic order is undecided, since the lowest states are too close to rank with confidence.", "The ground state's Fermi level lies about 0.1 eV below a gap of about 2.6 eV, with 1 hole between them for every 36 atoms. A functional without exact exchange, or a high symmetry, can spread out a carrier that the real crystal traps.", "The crystal comes out as a metal with its U, which suits insulators: a U favours moments, and an order of charges or orbitals that would open a gap can be missed."]}, "run_times": {"this_property": ["Our DFT code, r²SCAN+U single point with Bader charges (36 atoms, 6×6×6 k-mesh, spin-polarised): 3.0 min on 16 vCPUs (AMD EPYC)."]}}